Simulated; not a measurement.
{"formula": "Zn3BeS4", "space_group": "I-42m", "property": "large polarons", "method": {"name": "r²SCAN, by Fröhlich's model and Feynman's solution of it, from the band masses, the Born charges and the vibrations at Γ", "program": "dft", "known_error": "In our tests on six simple semiconductors and halides, the electrons' coupling lay within 20% of the value that follows from measurements in five (listed by Devreese, arXiv:cond-mat/0004497) and was half of it in CuCl (whose measured phonon we took from memory), and holes, edges of d or f bands and compounds of Pb, Bi or Po weren't tested."}, "notes": ["Masses are in electron masses, at the polar phonons' energy from each band edge, and α is the Fröhlich coupling. The model leaves out short-range forces, which can trap a carrier whatever its α.", "The remaining notes are on the crystal's structure and ground state.", "The gap in r²SCAN is typically 20 to 30% too narrow, by our tests."], "values": {"electron_frohlich_coupling": 0.573, "electron_polaron_binding_meV": 27, "electron_polaron_mass_m_e": 0.27, "hole_frohlich_coupling": 1.04, "hole_polaron_binding_meV": 49, "hole_polaron_mass_m_e": 0.95, "mean_longitudinal_polar_phonon_meV": 47}, "structure": {"cell": {"a": 5.262, "c": 10.485}, "sites": [["Zn", "2a", 0, 0, 0], ["Zn", "4d", 0, 0.5, 0.25], ["Be", "2b", 0, 0, 0.5], ["S", "8i", 0.2328, 0.2328, 0.3821]], "relaxed_in": "r²SCAN", "starting_structure": "a calculated one from the Alexandria database"}, "ground_state": {"method": "r²SCAN", "program": "dft", "energy_above_hull_meV_per_atom": 12, "magnetic_order": "none"}, "notes_on_the_results": {"notes": ["ε∞ is 5.33 and ε₀ is 8.31, and 1/ε∞ − 1/ε₀, as a mean over directions, is 0.0672. The longitudinal polar modes that screen most lie between 34 and 68 meV.", "Electrons, at Γ: the conductivity mass is 0.25, and α uses ⟨√m⟩² = 0.24. Summed over the polar modes, α is 0.57, and with a mean phonon of 47 meV the length √(ħ/2mω) is 18.3 Å. The polaron is bound by 27.0 meV, and its mass is 0.27.", "Holes, at Γ: the conductivity mass is 0.78, and α uses ⟨√m⟩² = 0.79, over 2 bands. Summed over the polar modes, α is 1.04, and with a mean phonon of 47 meV the length √(ħ/2mω) is 10.1 Å. The polaron is bound by 49.1 meV, and its mass is 0.95. By direction and band, the masses run from about 0.20 to 3.6 or more, so one mass stands for them only roughly. The band is no ellipsoid, and by a rough estimate its warping could change the polaron's mass by a tenth to a fifth.", "Each band within 0.12 eV of an edge is calculated out to 0.4 Å⁻¹ from it, and interpolated smoothly between the calculated directions. The conductivity mass is from the carriers' mean squared speed in those bands, by Boltzmann's weights. Their kT is set to two fifths of the phonons' energy, so that a parabolic band's current would be carried at that energy.", "For the coupling and the range of masses, a band is taken as a parabola in each direction, which understates α and the polaron's mass where it flattens further out. Where it doesn't reach the phonons' energy, the parabola is fitted where it comes nearest to that, and is rough. In the coupling, a split-off band counts by its Boltzmann factor at 300 K, or is left out if it's over 0.04 eV away and flat in some direction. A polaron's mass is the conductivity mass times the factor that Feynman's whole solution gives for the ellipsoid that best fits its band."]}, "run_times": {"this_property": ["r²SCAN DFPT Γ-point phonons, permittivity and Born charges with their ground state (8 atoms, 75 k-points, 144-point k-mesh for the field's response in a reduced basis): 4.8 min on 4 vCPUs (Intel Xeon).", "r²SCAN single point with band energies (8 atoms, 75 k-points, bands at 49 k-points): 7 s on 4 vCPUs (Intel Xeon).", "Together these used 19 vCPU-minutes."]}}